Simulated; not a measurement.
{"formula": "Y2Te", "space_group": "Pnma", "property": "orbital make-up of the electronic states", "method": {"name": "r²SCAN+rVV10, with Löwdin's projections of the states", "program": "our DFT code", "known_error": "In our tests on 61 crystals, our DFT code and VASP agreed within 0.05 eV on a centre and 1 point on a share nine times in ten, but another choice of orbitals often changes a share by 10 to 60% of itself, and typically moves a centre by 0.1 eV, or by 0.3 for an early metal's d and 0.7 for a metal's p."}, "notes": ["Our DFT code projects the states on free atoms' orbitals, made orthogonal by Löwdin's method, and our own script averages over energy, so counts and shares are approximate.", "A shell's centre is the mean energy of the middle 80% of its filled states, over all its element's atoms, and its marks are the means around their 10% and 90% points. Its count includes its share of the bonds, so a formally empty shell has one too.", "Energies are from the Fermi level, and states are counted down to −17 eV. A shell may have gaps between its marks, so its centre is a mean and needn't be a level. Weight in a distant band can pull a mark far out, and the centre too.", "Densities of states are of both spins, and are converged to about 5%, except beside narrow peaks and in dips. Those at the Fermi level are averaged over about 0.1 eV, so beside a steep edge they take in its tail.", "The rest of the states lies in shells that aren't named, such as most elements' outer s, or in no orbital, as between the atoms. Most metals' empty p shells aren't projected on, so their neighbours' counts and shares take in part of that weight.", "The d shell of Y is wide enough to take in part of the neighbours' states, so its weight in the filled states and at the Fermi level can be too high.", "These states are calculated without spin–orbit coupling, which would split Te 5p."], "caution": "The crystal's structure or ground state is in some doubt; see the notes after the results.", "structure": {"cell": {"a": 8.229, "b": 3.963, "c": 10.566}, "sites": [["Y", "4c", 0.0046, 0.25, 0.1641], ["Y", "4c", 0.3408, 0.25, 0.9451], ["Te", "4c", 0.1975, 0.25, 0.6701]], "relaxed_in": "r²SCAN+rVV10", "starting_structure": "a calculated one from the Alexandria database"}, "values": {"filled_shells": {"Y 4d": {"electrons_per_atom": 2.2, "centre_eV": -1.74, "lower_mark_eV": -6.5, "upper_mark_eV": -0.3}, "Te 5s": {"electrons_per_atom": 1.6, "centre_eV": -12.61, "lower_mark_eV": -12.9, "upper_mark_eV": -11.8}, "Te 5p": {"electrons_per_atom": 4.3, "centre_eV": -4.45, "lower_mark_eV": -5.5, "upper_mark_eV": -3.0}}, "states_at_the_fermi_level_per_eV_per_atom": 0.7, "mean_states_per_eV_per_atom_in_ranges_from_the_fermi_level": {"−1.5 to 0 eV": 0.87, "−0.3 to 0 eV": 0.71, "0 to 0.3 eV": 0.78, "0 to 1.5 eV": 0.72}, "shares_at_the_fermi_level_percent": {"Y 4d": 85, "Te 5p": 3, "the rest": 12}, "states_at_the_fermi_level_per_eV_per_atom_of_its_element": {"Y 4d": 0.89, "Te 5s": 0.007, "Te 5p": 0.068}}, "ground_state": {"method": "r²SCAN+rVV10", "program": "our DFT code", "energy_above_hull_meV_per_atom": 48, "magnetic_order": "ferromagnetic", "kind_of_order_is_decided_in_this_method": false}, "notes_on_the_results": {"notes": ["Within 1.5 eV of the Fermi level the density of states, per eV and atom and averaged over about 0.1 eV, is highest (1.46) at −0.70 eV. It stays above half of that from −1.23 to −0.23 eV. Within 1.5 eV of the Fermi level it is lowest (0.11) at the lower end of that range.", "The remaining notes are on the crystal's structure and ground state.", "Another structure of this formula, one built by analogy with a form of Dy₂Te, in space group Pnma too but with its atoms arranged differently, lies 47 meV per atom below the crystal.", "The magnetic order is undecided, since the lowest states are too close to rank with confidence. DFT often gives a metal weak moments that the real one lacks, so this one's may not be real."]}, "run_times": {"this_property": ["Our DFT code, r²SCAN+rVV10 single point with density of states (12 atoms, 180 k-points, 952-point k-mesh for the density of states, spin-polarised): 5.9 min on 16 vCPUs (AMD EPYC)."]}}